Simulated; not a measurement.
{"film": "hydrogenated amorphous silicon carbonitride (SiCN:H) with 39% H", "guest": "Cu", "method": "Plane-wave PAW DFT in our DFT code, at Γ, in fixed periodic cells with one added atom of the guest. Many starts were proposed by a learned potential, and r²SCAN found every structure here, with a cutoff of 330 eV, coarse grids and a held total spin. Energies are single points at those structures, with a free spin and the program's search for lower electronic states, in r²SCAN, r²SCAN+rVV10 and PBEsol at 570 eV, and in HSE06 and DD-PBE0 at 510 eV. (The cutoffs are smooth, and the program's warnings quote their upper ends, 10% higher.) Another method may prefer another site, spin or path than r²SCAN's. DD-PBE0 is PBE0 with 1/ε∞ of exact exchange, here 0.3. A full shell with a wide gap was tested for a magnetic state only in r²SCAN. There is no spin–orbit coupling, and no thermal or zero-point term. A cell's highest filled and lowest empty Kohn–Sham levels are given where they lie at the guest, shifted for its images, which can put them outside the gap.", "cells": "The film is modelled by 5 periodic cells, with no surface, which were chosen from 12 for a low energy and a wide gap. Each was built from chosen groups, with no dangling bond, by Wooten, Winer and Weaire's bond switching on our own rough springs, at a chosen 1.9 g/cm³, so its chemistry is assumed, and a deposited film has more defects. The learned potential PET-MAD-S 1.6 then relaxed each, with or without a brief anneal, and kept whichever of 50 or more local disturbances lowered it, and r²SCAN+rVV10 relaxed it to zero stress. This record uses 4 of them.", "check_against_measurements": "We found no measured energy of solution or charge level to check these against. Ten ions' bonds in silica, two silicate glasses and As₂Se₃ were a mean of 3.7% from those in X-ray absorption, and mostly too long, which missed our mark of 3%. The measured ions have compensating charges nearby, which these lack, and six are in a glass of another composition.", "known_errors": "Cells scatter by a median 0.14 eV, and in 10 trials another seed's first search moved the stablest energy by a mean of 0.15 eV (each about 6% of a typical one), and at worst by 0.65 eV. In cells four times as large, 9 energies at charge +1 moved by a mean of 0.02 eV (about 1%), 16 at +2 by 0.10 eV (2%), and 10 at higher charges by 0.25 eV (5%), and at worst by 0.53 eV. About a tenth of charged sites have a potential that is centred away from the guest, and can be further off. VASP's r²SCAN, at the same structures, differed from 21 energies of solution by a mean of 0.04 eV (1.5%). A search twice as hard found a site over 0.1 eV lower for 16 of 81 charges, and ended that much higher for 3. Real films have rarer and deeper sites, and other defects, than a few small cells do, and their density may differ.", "film_alone": {"atoms_in_a_cell": {"Si": 36, "N": 22, "C": 28, "H": 54}, "density_g_per_cm3": 1.89, "r²SCAN_permittivity_at_Γ_as_a_median_of_three_cells": {"static": 4.92, "optical": 3.31}, "gap_at_Γ_eV": {"r²SCAN": 4.04, "r²SCAN+rVV10": 3.95, "PBEsol": 3.52, "HSE06": 4.76, "DD-PBE0": 5.89}}, "definitions": "An energy of solution is that of moving one atom from its own crystal (fcc Cu, relaxed in each semilocal method on a dense mesh), or from the vacuum, to the lowest site found in a cell. Any electrons go to or from the middle of that method's gap. A real contact sets another Fermi level, and each eV higher adds the charge × 1 eV, so a negative energy needn't mean that the metal dissolves. A charge is the whole cell's, and needn't be the guest's oxidation state. Its images are corrected by Kumagai and Oba's scheme. Charges from −1 to +2 were tried. A learned potential relaxed over 100 starts in a cell, in its voids and its bonds, and at each charge r²SCAN relaxed the lowest few and some others. In cell 4 r²SCAN also started from low sites found there for Zn. The guest replaces no atom, so a slow reaction with the film could end lower. A charge has values only if r²SCAN leaves no loose electron, hole or spin in the film in at least half of the cells, though the film's own bonds may take up or give a pair of electrons. A level under 0 or over the gap lies in a band. Two of the film's atoms count as bonded up to 0.33 Å over their covalent radii's sum, unless both are Si, Ge, B or P and they share two or more N, O or C neighbours. A bond is listed as broken or made only if their distance also changes by over 0.5 Å, and a metal's contacts with metals, Si or Ge aren't listed.", "stablest_charge_at_mid-gap": {"r²SCAN": "−1", "r²SCAN+rVV10": "−1", "PBEsol": "+1", "HSE06": "+1", "DD-PBE0": "+1"}, "its_mean_energy_of_solution_eV": {"from_its_crystal": {"r²SCAN": 1.73, "r²SCAN+rVV10": 1.75, "PBEsol": 1.85}, "from_the_free_atom": {"r²SCAN": -2.16, "r²SCAN+rVV10": -2.38, "PBEsol": -2.22, "HSE06": -1.42, "DD-PBE0": -1.44}}, "references'_moments_μB": {"the_free_atom": 1.0}, "mean_charge_levels_over_the_valence_edge_eV": {"r²SCAN": {"+2/+1": -0.54, "+1/−1": 1.86}, "r²SCAN+rVV10": {"+2/+1": -0.54, "+1/−1": 1.86}, "PBEsol": {"+2/+1": -0.66, "+1/−1": 1.77}, "HSE06": {"+2/+1": -0.32, "+1/−1": 2.47}, "DD-PBE0": {"+2/+1": 0.25, "+1/−1": 3.09}}, "methods_agree_on": {"the_stablest_charge": false, "the_sign_from_its_crystal": true, "the_sign_from_the_free_atom": true}, "by_charge": {"−1": {"mean_from_its_crystal_eV": {"r²SCAN": 1.73, "r²SCAN+rVV10": 1.75, "PBEsol": 1.88}, "mean_from_the_free_atom_eV": {"r²SCAN": -2.16, "r²SCAN+rVV10": -2.38, "PBEsol": -2.19, "HSE06": -1.23, "DD-PBE0": -1.15}, "r²SCAN_lowest_sites": {"cell 1": {"from_its_crystal_eV": 1.96, "charge_correction_in_that_eV": 0.38, "film's_bonds_changed": {"broken": {"N–H": 1}}, "neighbours_Å": "H 1.50, N 1.88", "guest's_Bader_charge_e": 0.32, "cell's_moment_μB": 0, "highest_filled_level": {"over_the_film's_valence_edge_eV": 1.86, "share_on_the_guest": 0.73}, "atoms_within_3.6_Å_of_the_guest_xyz": "H 0.96 -1.14 -0.01; N -1.17 1.47 -0.11; H -1.85 -1.57 0.69; H 2.17 1.48 0.32; H -1.33 -1.43 -1.89; Si -0.51 2.68 -1.13; H 1.98 0.38 2.24; Si -2.09 2.03 1.23; H 0.86 1.46 3.04; Si -3.17 -1.00 1.06; H -3.39 0.60 -0.67; H -2.00 0.14 2.92; C -2.75 0.48 2.19"}, "cell 2": {"from_its_crystal_eV": 2.04, "charge_correction_in_that_eV": 0.37, "film's_bonds_changed": {"broken": {"N–H": 1}}, "neighbours_Å": "H 1.48, N 1.88", "guest's_Bader_charge_e": 0.3, "cell's_moment_μB": 0, "highest_filled_level": {"over_the_film's_valence_edge_eV": 1.46, "share_on_the_guest": 0.69}, "atoms_within_3.6_Å_of_the_guest_xyz": "H 0.08 -1.24 -0.81; N -0.24 1.61 0.94; H 1.92 -1.17 1.05; H 2.37 0.85 -0.14; H -2.38 0.39 1.11; H -0.88 -0.65 2.43; Si -0.93 2.62 -0.20; H -0.18 -2.94 0.89; Si 0.75 2.49 2.03; N 0.33 3.03 -1.35; C 2.21 -1.38 2.08; H 1.40 -0.01 -3.08; H 0.00 1.01 -3.26; C 2.92 1.63 -0.68; N -0.38 -0.86 3.29; H -2.11 1.83 -2.05; Si 1.72 2.24 -2.03; N -2.29 2.44 -1.26"}, "cell 3": {"from_its_crystal_eV": 1.97, "charge_correction_in_that_eV": 0.36, "film's_bonds_changed": {"broken": {"N–H": 1}}, "neighbours_Å": "H 1.48, N 1.89", "guest's_Bader_charge_e": 0.34, "cell's_moment_μB": 0, "highest_filled_level": {"over_the_film's_valence_edge_eV": 1.7, "share_on_the_guest": 0.71}, "atoms_within_3.6_Å_of_the_guest_xyz": "H -1.25 0.08 -0.79; N 1.56 -0.22 1.04; H -1.52 0.12 1.75; H -1.00 2.26 -0.25; Si 1.50 -1.87 1.39; N -0.08 -2.58 1.49; H -1.96 -1.52 -1.66; Si 2.93 0.54 0.37; H -2.96 -0.51 0.40; H 3.02 0.33 -1.10; H 0.46 3.15 -0.64; H 1.80 -2.72 0.19; C -1.86 -0.41 2.66; N 0.46 -2.81 -1.68; C -0.63 3.21 -0.65; H 1.43 -2.52 -1.74; H -2.89 0.03 -1.77; Si 0.02 -3.49 -0.10"}, "cell 4": {"from_its_crystal_eV": 0.97, "charge_correction_in_that_eV": 0.35, "film's_bonds_changed": {"broken": {"Si–C": 1}}, "neighbours_Å": "H 2.07, C 2.14, Si 2.20, Si 2.31", "guest's_Bader_charge_e": 0.09, "cell's_moment_μB": 0, "highest_filled_level": {"over_the_film's_valence_edge_eV": 2.06, "share_on_the_guest": 0.34}, "atoms_within_3.6_Å_of_the_guest_xyz": "H 0.50 -1.53 1.30; C 1.07 0.52 -1.78; Si -1.54 1.54 0.32; C 1.53 -1.12 1.21; Si 2.18 -0.39 -0.66; Si 0.87 2.34 -1.56; N 1.83 1.67 1.94; C -0.60 3.06 -0.61; H -2.76 0.45 -1.52; Si 2.03 0.08 2.62; C -3.15 0.91 -0.61; H 0.22 -3.13 -1.30; H -2.09 2.20 1.57"}}}, "0": {"mean_from_its_crystal_eV": {"r²SCAN": 1.97, "r²SCAN+rVV10": 1.95, "PBEsol": 2.02}, "mean_from_the_free_atom_eV": {"r²SCAN": -1.93, "r²SCAN+rVV10": -2.19, "PBEsol": -2.05, "HSE06": -1.12, "DD-PBE0": -1.07}, "r²SCAN_lowest_sites": {"cell 1": {"from_its_crystal_eV": 2.08, "film's_bonds_changed": {"broken": {"Si–C": 1}}, "neighbours_Å": "C 2.02, N 2.12, Si 2.22", "guest's_Bader_charge_e": 0.22, "cell's_moment_μB": 1.0, "guest's_Hirshfeld_moment_μB": 0.31, "highest_filled_level": {"over_the_film's_valence_edge_eV": 1.12, "share_on_the_guest": 0.29}, "lowest_empty_level": {"over_the_film's_valence_edge_eV": 2.0, "share_on_the_guest": 0.3}, "atoms_within_3.6_Å_of_the_guest_xyz": "C -1.63 -0.90 0.77; N 0.85 -1.08 -1.61; Si -0.37 1.94 1.02; Si -0.70 -2.50 0.81; H -0.51 1.75 -2.11; H 2.74 0.21 -0.60; Si 2.06 -1.94 -0.66; Si -2.72 -0.75 -0.75; N 2.91 -0.60 -0.01; Si -0.54 -2.12 -2.06; H 0.61 -0.37 2.99; H 0.81 2.86 1.11; N -1.48 2.84 -0.01; C -1.93 -0.95 -2.41; C 1.09 -3.04 0.46; N -0.91 1.75 2.67; H 1.60 1.17 -2.69; Si 1.43 -0.24 -3.10; C -1.44 1.88 -2.68"}, "cell 2": {"from_its_crystal_eV": 2.12, "film's_bonds_changed": {"broken": {"Si–H": 1}}, "neighbours_Å": "H 1.50, N 1.97, Si 2.30", "guest's_Bader_charge_e": 0.3, "cell's_moment_μB": 1.0, "guest's_Hirshfeld_moment_μB": 0.35, "highest_filled_level": {"over_the_film's_valence_edge_eV": 1.71, "share_on_the_guest": 0.3}, "lowest_empty_level": {"over_the_film's_valence_edge_eV": 2.68, "share_on_the_guest": 0.31}, "atoms_within_3.6_Å_of_the_guest_xyz": "H 0.39 -1.43 -0.23; N -0.03 1.97 0.06; Si -1.89 -0.58 1.18; H -0.46 2.25 0.94; H 1.41 -0.41 2.06; H 2.51 -0.76 -0.47; Si -1.23 2.22 -1.29; Si 1.68 2.47 -0.23; H -2.35 0.08 -1.86; N 1.77 1.68 -1.80; H -0.93 0.31 -2.87; C -1.78 0.83 -2.42; H -0.11 1.18 2.99; H -1.64 -2.80 0.25; H -0.48 -1.89 2.66; C -2.51 -2.14 0.30; C -1.31 -1.20 2.89; H -2.79 -1.89 -0.73; C 2.41 -0.41 2.52; H 2.67 1.28 -2.04"}, "cell 3": {"from_its_crystal_eV": 2.52, "film's_bonds_changed": {"broken": {"N–H": 1}}, "neighbours_Å": "H 1.52, N 1.91, N 2.07", "guest's_Bader_charge_e": 0.74, "cell's_moment_μB": 1.0, "guest's_Hirshfeld_moment_μB": 0.51, "highest_filled_level": {"over_the_film's_valence_edge_eV": 0.48, "share_on_the_guest": 0.32}, "lowest_empty_level": {"over_the_film's_valence_edge_eV": 1.85, "share_on_the_guest": 0.45}, "atoms_within_3.6_Å_of_the_guest_xyz": "H -0.90 0.53 -1.10; N -0.80 -0.16 1.73; N 1.65 -0.46 -1.17; H 1.51 2.05 0.73; H -1.17 -2.36 0.44; H 2.09 0.06 1.69; Si -1.05 -1.85 1.83; C 2.75 -0.73 1.32; Si 1.68 0.48 -2.66; Si 3.28 -0.32 -0.38; Si 2.11 -2.18 -1.48; Si -0.88 0.72 3.20; H -0.08 3.33 -0.77; Si 1.94 -2.43 1.49; H -1.11 -1.79 -2.80; N 1.87 2.05 -2.17; N 1.62 -3.14 -0.13"}, "cell 4": {"from_its_crystal_eV": 1.17, "film's_bonds_changed": {"broken": {"Si–C": 1}}, "neighbours_Å": "H 2.08, C 2.08, Si 2.24, Si 2.35", "guest's_Bader_charge_e": 0.17, "cell's_moment_μB": 1.0, "guest's_Hirshfeld_moment_μB": 0.31, "highest_filled_level": {"over_the_film's_valence_edge_eV": 0.66, "share_on_the_guest": 0.28}, "lowest_empty_level": {"over_the_film's_valence_edge_eV": 1.51, "share_on_the_guest": 0.31}, "atoms_within_3.6_Å_of_the_guest_xyz": "H 0.52 -1.58 1.25; C 1.02 0.54 -1.73; C 1.52 -1.10 1.17; Si -1.54 1.62 0.18; Si 2.22 -0.38 -0.67; Si 0.89 2.40 -1.59; N 1.78 1.67 1.88; H -1.92 2.04 1.56; C -0.60 3.10 -0.66; H -2.79 0.47 -1.59; Si 2.02 0.10 2.60; C -3.13 0.92 -0.65; H 0.25 -3.13 -1.29"}}}, "+1": {"mean_from_its_crystal_eV": {"r²SCAN": 2.06, "r²SCAN+rVV10": 1.98, "PBEsol": 1.85}, "mean_from_the_free_atom_eV": {"r²SCAN": -1.84, "r²SCAN+rVV10": -2.15, "PBEsol": -2.22, "HSE06": -1.42, "DD-PBE0": -1.44}, "r²SCAN_lowest_sites": {"cell 1": {"from_its_crystal_eV": 2.09, "charge_correction_in_that_eV": 0.29, "film's_bonds_changed": "none", "neighbours_Å": "H 1.50, N 2.01, N 2.16", "guest's_Bader_charge_e": 0.51, "cell's_moment_μB": 0, "atoms_within_3.6_Å_of_the_guest_xyz": "H -0.22 1.14 0.94; N -0.11 -1.41 -1.44; N 1.94 -0.93 0.12; Si -1.88 0.91 1.08; H 2.35 -0.49 -0.70; Si 1.07 -2.33 -0.47; H 0.60 0.85 -2.51; H -1.60 1.41 -1.89; C -2.64 -0.89 1.00; Si 0.43 -0.56 -2.94; H -0.23 3.08 -0.79; Si -1.69 -2.61 1.02; C 0.07 -3.29 0.72; H 1.88 1.24 2.52; N -2.53 2.26 0.18; Si -1.56 -2.39 -1.84; Si 3.11 -0.55 1.38; H 2.70 1.89 1.10; H -0.38 -0.69 3.50; N -1.90 1.31 2.75"}, "cell 2": {"from_its_crystal_eV": 2.03, "charge_correction_in_that_eV": 0.27, "film's_bonds_changed": {"broken": {"Si–C": 1}, "made": {"Si–N": 1}}, "neighbours_Å": "C 1.97, N 2.11, N 2.36", "guest's_Bader_charge_e": 0.5, "cell's_moment_μB": 0, "highest_filled_level": {"over_the_film's_valence_edge_eV": 0.06, "share_on_the_guest": 0.53}, "atoms_within_3.6_Å_of_the_guest_xyz": "C -1.11 1.34 0.93; N 0.51 -1.05 -1.76; N -1.84 -1.47 -0.03; H 1.81 1.54 -0.93; Si -0.64 -2.27 -1.03; H 0.34 -1.59 2.06; Si 0.26 0.60 -2.62; Si -1.88 1.83 -0.66; H 1.51 2.01 1.24; N -1.28 1.24 -2.22; Si 0.15 2.23 1.83; Si -2.01 -1.65 1.71; C 1.78 1.55 -2.03; C -0.49 -1.60 2.78; Si -2.81 1.06 1.59; N 0.02 -3.44 0.10; H 2.90 -1.88 -0.34; Si -3.33 -0.78 -0.69"}, "cell 3": {"from_its_crystal_eV": 1.89, "charge_correction_in_that_eV": 0.22, "film's_bonds_changed": {"broken": {"Si–H": 1}, "made": {"Si–N": 1}}, "neighbours_Å": "H 1.49, N 1.95", "guest's_Bader_charge_e": 0.37, "cell's_moment_μB": 0, "highest_filled_level": {"over_the_film's_valence_edge_eV": 0.01, "share_on_the_guest": 0.67}, "atoms_within_3.6_Å_of_the_guest_xyz": "H -1.40 0.50 0.15; N 1.83 -0.51 -0.46; H -1.23 0.30 1.90; Si 1.76 0.46 -1.90; H -1.16 -2.19 1.29; H -1.08 -1.80 -1.91; H 1.49 1.98 1.48; H 1.90 0.08 2.33; N -1.08 -0.15 2.81; N 0.50 0.07 -2.99; H -0.85 2.71 -1.29; N 2.00 2.02 -1.43; Si 2.20 -2.23 -0.64; H 0.02 3.30 0.10; Si 0.02 -1.63 -2.89; Si 3.36 -0.34 0.47; Si -1.10 -1.86 2.74; C 2.67 -0.68 2.16"}, "cell 4": {"from_its_crystal_eV": 2.21, "charge_correction_in_that_eV": 0.29, "film's_bonds_changed": "none", "neighbours_Å": "H 1.73, N 2.15, N 2.22, N 2.22", "guest's_Bader_charge_e": 0.6, "cell's_moment_μB": 0, "highest_filled_level": {"over_the_film's_valence_edge_eV": -0.28, "share_on_the_guest": 0.59}, "atoms_within_3.6_Å_of_the_guest_xyz": "H 0.38 1.60 0.55; N 1.49 -1.48 -0.49; N -0.87 -1.20 1.66; N -1.88 -0.81 -0.87; H -1.74 1.72 -0.71; H 0.84 1.28 -2.15; H 2.31 -1.27 0.07; Si 1.04 1.42 1.97; Si -1.72 -2.10 0.37; H 2.59 -0.02 0.91; Si 0.82 -1.52 2.19; C 2.08 -0.09 1.87; Si -2.73 0.69 -0.26; Si 1.80 -1.01 -2.13; C 1.84 0.84 -2.31; Si -1.43 -1.21 -2.60; Si -1.68 0.04 2.74; H 2.52 1.31 -1.60; Si 1.05 -3.14 -0.03; N -0.68 -3.34 -0.21; C -0.20 1.11 3.27; C 0.40 -1.87 -2.93; C -3.00 0.98 1.68"}}}, "+2": {"mean_from_its_crystal_eV": {"r²SCAN": 4.62, "r²SCAN+rVV10": 4.5, "PBEsol": 4.27}, "mean_from_the_free_atom_eV": {"r²SCAN": 0.72, "r²SCAN+rVV10": 0.37, "PBEsol": 0.2, "HSE06": 1.27, "DD-PBE0": 1.26}, "r²SCAN_lowest_sites": {"cell 1": {"from_its_crystal_eV": 4.89, "charge_correction_in_that_eV": 1.09, "film's_bonds_changed": "none", "neighbours_Å": "N 2.01, N 2.10, N 2.12, N 2.60", "guest's_Bader_charge_e": 0.84, "cell's_moment_μB": 1.0, "guest's_Hirshfeld_moment_μB": 0.36, "lowest_empty_level": {"over_the_film's_valence_edge_eV": -1.22, "share_on_the_guest": 0.35}, "atoms_within_3.6_Å_of_the_guest_xyz": "N 0.87 -1.06 1.47; N 1.47 0.87 -1.21; N -1.90 -0.93 -0.17; H -0.09 1.56 1.67; H -2.53 -0.28 0.29; N 1.39 -1.81 -1.24; Si 1.05 -2.49 0.31; Si -1.94 -0.26 -1.89; H 1.94 1.73 -0.94; H -1.63 2.05 -0.89; N -0.41 -0.40 -2.73; Si 2.62 -0.52 -1.16; H 1.03 2.66 0.81; Si 0.65 0.99 -2.81; C 0.53 2.46 1.75; C -2.35 1.52 -1.52; Si 2.51 -0.53 2.04; Si -2.01 -2.46 0.86; Si -0.08 -1.66 2.88; Si 0.46 -1.94 -2.72; C -0.54 -3.48 0.28; H -2.32 -0.76 2.56; C 3.50 -0.64 0.45"}, "cell 2": {"from_its_crystal_eV": 4.3, "charge_correction_in_that_eV": 1.18, "film's_bonds_changed": {"broken": {"Si–C": 1}, "made": {"Si–N": 1}}, "neighbours_Å": "C 1.94, N 2.05, N 2.15", "guest's_Bader_charge_e": 0.75, "cell's_moment_μB": 1.0, "guest's_Hirshfeld_moment_μB": 0.41, "lowest_empty_level": {"over_the_film's_valence_edge_eV": -0.69, "share_on_the_guest": 0.39}, "atoms_within_3.6_Å_of_the_guest_xyz": "C -0.99 1.38 0.93; N -1.55 -1.34 0.01; N 0.67 -1.07 -1.75; Si -0.45 -2.30 -1.04; H 1.99 1.46 -0.90; Si -1.77 1.86 -0.69; H 0.53 -1.63 2.08; H 1.63 1.81 1.20; Si 0.43 0.59 -2.63; N -1.11 1.23 -2.19; Si 0.33 2.19 1.86; Si -1.82 -1.65 1.74; C 1.94 1.52 -2.00; C -0.31 -1.62 2.79; Si -3.15 -0.75 -0.68; Si -2.71 1.08 1.60; N 0.21 -3.45 0.09; C -3.38 1.03 -0.18"}, "cell 3": {"from_its_crystal_eV": 4.46, "charge_correction_in_that_eV": 0.94, "film's_bonds_changed": {"broken": {"Si–H": 1}, "made": {"Si–N": 1}}, "neighbours_Å": "H 1.48, N 1.98", "guest's_Bader_charge_e": 0.62, "cell's_moment_μB": 1.0, "guest's_Hirshfeld_moment_μB": 0.37, "atoms_within_3.6_Å_of_the_guest_xyz": "H -1.40 0.49 0.04; N 1.86 -0.45 -0.52; H -1.39 0.38 1.92; H -1.01 -2.03 1.15; Si 1.84 0.52 -1.97; H -0.99 -1.73 -1.94; N -0.96 -0.07 2.73; H 1.56 2.05 1.47; H 1.97 0.14 2.28; N 0.56 0.13 -3.03; H -0.82 2.78 -1.37; Si 2.26 -2.18 -0.70; N 2.02 2.07 -1.45; Si -1.01 -1.79 2.63; Si 0.09 -1.58 -2.96; H 0.05 3.36 0.04; Si 3.41 -0.28 0.41; C 2.74 -0.62 2.10; N 1.69 -3.06 0.65"}, "cell 4": {"from_its_crystal_eV": 4.82, "charge_correction_in_that_eV": 1.17, "film's_bonds_changed": "none", "neighbours_Å": "H 1.71, H 1.82, N 2.06, N 2.25, N 2.27", "guest's_Bader_charge_e": 0.83, "cell's_moment_μB": 1.0, "guest's_Hirshfeld_moment_μB": 0.41, "lowest_empty_level": {"over_the_film's_valence_edge_eV": -1.08, "share_on_the_guest": 0.39}, "atoms_within_3.6_Å_of_the_guest_xyz": "H 0.74 1.38 0.67; H -1.19 1.32 -0.38; N -1.62 -1.03 -0.75; N -0.58 -1.32 1.73; N 1.60 -1.56 -0.38; Si -2.48 0.46 -0.06; H 1.02 1.15 -2.06; H 2.37 -1.26 0.21; Si -1.46 -2.32 0.51; Si 1.35 1.26 2.13; Si 1.11 -1.68 2.30; C 2.02 0.71 -2.19; Si 2.01 -1.14 -2.03; H 2.91 -0.17 1.03; C 2.38 -0.25 1.98; Si -1.18 -1.40 -2.55; Si -1.40 -0.13 2.87; H 2.69 1.19 -1.48; C -2.75 0.79 1.82; C 0.08 0.95 3.38; Si 1.30 -3.28 0.08; C 0.63 -2.03 -2.84; N -0.42 -3.54 -0.07"}}}}, "doubts": ["Some of these results are doubtful; see the notes after them."], "notes_on_the_results": {"doubts": ["No lower charge than the stablest was tried.", "At charge +1 in cell 4, the film ends 0.07 eV lower in r²SCAN once the guest is taken out again, and that gain isn't counted.", "At charge +2 in cell 3, the program questions the state or energy in HSE06 (gap_may_close).", "At charge +2 in cell 3, the charge may only just stay at the guest, as it didn't in the search's first look, which can have been at another site.", "At charge +2 in cell 4, the film ends 0.07 eV lower in r²SCAN once the guest is taken out again, and that gain isn't counted."]}, "run_times": ["the guest's starting places, by geometry alone, 4 runs: 11 to 20 s each on 4 vCPUs (AMD EPYC).", "relaxations with a learned potential, and not DFT, 32 runs (141 atoms): 6 to 38 s each on one shared H100.", "relaxations at each charge, in r²SCAN at the searches' cutoff, in our DFT code, 4 runs (141 atoms): 91 to 110 s each on one H200.", "single points in r²SCAN, then r²SCAN+rVV10, then PBEsol, with the search for lower states, in our DFT code, 20 runs (140 to 141 atoms): 51 to 199 s each on 8 vCPUs (AMD EPYC, Intel Xeon).", "single points in HSE06, then DD-PBE0, with the search for lower states, in our DFT code, 20 runs (140 to 141 atoms): 12 to 54 s each on one H200.", "relaxations of the film with the guest taken out, in r²SCAN at the searches' cutoff, in our DFT code, 4 runs (140 atoms): 200 to 335 s each on 4 vCPUs (AMD EPYC).", "single points in r²SCAN, with the search for lower states, in our DFT code, 3 runs (140 atoms): 60 to 85 s each on 8 vCPUs (AMD EPYC).", "relaxations at each charge, in r²SCAN at the searches' cutoff, in our DFT code, 5 runs (141 atoms): 54 to 276 s each on 4 vCPUs (AMD EPYC, AMD EPYC 9755).", "the free atom in r²SCAN, in our DFT code (1 atoms): 21 s on 8 vCPUs (AMD EPYC).", "the free atom in r²SCAN+rVV10, in our DFT code (1 atoms): 31 s on 8 vCPUs (AMD EPYC).", "the free atom in PBEsol, in our DFT code (1 atoms): 10 s on 8 vCPUs (AMD EPYC).", "the free atom in HSE06, in our DFT code (1 atoms): 35 s on 8 vCPUs (AMD EPYC).", "the free atom in DD-PBE0, in our DFT code (1 atoms): 36 s on 8 vCPUs (AMD EPYC).", "the guest's own crystal, relaxed in r²SCAN, in our DFT code (1 atoms): 8 s on 8 vCPUs (AMD EPYC).", "the guest's own crystal, relaxed in r²SCAN+rVV10, in our DFT code (1 atoms): 10 s on 8 vCPUs (AMD EPYC).", "the guest's own crystal, relaxed in PBEsol, in our DFT code (1 atoms): 7 s on 8 vCPUs (AMD EPYC)."]}